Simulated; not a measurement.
{"formula": "Zn15In", "space_group": "P-6m2", "property": "relaxed structure and formation energy", "method": {"name": "r²SCAN", "program": "dft", "known_error": "On alloys and other crystals with few anions or none in our tests, it missed measured formation enthalpies by 0.05 eV per atom and volumes by 1.5% on average. Its competing phases and elements may have used any of our builds. Put on one zero, their energies agreed within 0.13 meV per atom in nine of ten, but about one magnetic run in fifty ended in another state."}, "notes": ["The hull is built from a list of measured and predicted phases of these elements, in the same method. Most of those were relaxed by a learned potential and then loosely by DFT, which in a few left the potential's cell as it was.", "The states at the Fermi level are averaged over about 0.1 eV.", "A label such as Zn1 counts that element's sites, in the structure's order.", "The formation energy is relative to hcp Zn and tetragonal In.", "Our list of phases has no other structure of this formula, so none was compared."], "structure": {"cell": {"a": 5.217, "c": 10.542}, "sites": [["Zn", "1a", 0, 0, 0], ["Zn", "2h", "1/3", "2/3", 0.2556], ["Zn", "3j", 0.4987, 0.5013, 0], ["Zn", "3k", 0.5003, 0.4997, 0.5], ["Zn", "6n", 0.8327, 0.1673, 0.2318], ["In", "1b", 0, 0, 0.5]], "relaxed_in": "r²SCAN", "before_relaxation": {"source": "a guess, made by putting other elements into a known structure and scaling its cell", "space_group": "P-6m2", "cell": {"a": 5.418, "c": 9.964}, "sites": [["Zn", "1a", 0, 0, 0], ["Zn", "2h", "1/3", "2/3", 0.2513], ["Zn", "3j", 0.4994, 0.5006, 0], ["Zn", "3k", 0.5004, 0.4996, 0.5], ["Zn", "6n", 0.8325, 0.1675, 0.2437], ["In", "1b", 0, 0, 0.5]]}}, "values": {"formation_energy_eV_per_atom": 0.044, "energy_above_hull_meV_per_atom": 45, "cohesive_energy_eV_per_atom": 1.49, "band_gap_eV": 0.0, "states_at_fermi_level_per_eV_per_atom": 0.18, "unenhanced_sommerfeld_coefficient_mJ_per_K2_per_mol_of_atoms": 0.42, "density_g_per_cm3": 7.32, "volume_Å3_per_atom": 15.53, "magnetic_order": "none", "dimensions_of_bonding": 3, "is_polar": false, "nearest_neighbours_Å": {"Zn–Zn": 2.59, "Zn–In": 2.61}, "neighbours": {"Zn1": "12 Zn (6 at 2.61 and 6 at 2.87 Å) [anticuboctahedron]", "Zn2": "12 Zn (6 at 2.62, 3 at 2.99 and 3 at 3.08 Å) [distorted anticuboctahedron]", "Zn3": "12 Zn at 2.59 to 3.08 Å [anticuboctahedron]", "Zn4": "10 Zn (4 at 2.60 to 2.61 and 6 at 2.99 to 3.20 Å) and 2 In at 2.61 Å [distorted anticuboctahedron]", "Zn5": "11 Zn at 2.60 to 3.20 Å and 1 In at 3.21 Å [distorted anticuboctahedron]", "In": "12 Zn (6 at 2.61 and 6 at 3.21 Å) [distorted anticuboctahedron]"}, "lowest_mixture_of_other_formulas": [{"formula": "Zn", "share_of_atoms": 0.906}, {"formula": "ZnIn2", "space_group": "Fm-3m", "share_of_atoms": 0.094, "formation_energy_eV_per_atom": -0.011, "structure_is_from": "Alexandria"}], "energy_above_that_mixture_meV_per_atom": 45}, "notes_on_the_results": {"notes": ["DFT reaches this structure both by itself and after a learned potential has taken the relaxation's first steps. No distortion of lower symmetry was looked for, except any that an order of spins or orbitals brings, so the crystal may be unstable against one.", "No lower state came from starting with parallel spins."]}, "run_times": {"relaxation_and_ground_state": ["The learned potential PET-MAD, first guess at the structure, which DFT may not use (16 atoms): 10 s on 4 vCPUs (AMD EPYC).", "r²SCAN single point, 5 runs (16 atoms): from 17 s (196 k-points, light settings) to 34 s (75 k-points, spin-polarised) on 4 vCPUs (Intel Xeon), summing to 2.4 min.", "r²SCAN single point (16 atoms, 1,183 k-points): 23 s on 16 vCPUs (Intel Xeon).", "r²SCAN relaxation, 4 runs (16 atoms): from 10 s (196 k-points, 2 steps) to 1.7 min (1,183 k-points, 10 steps) on 16 vCPUs (Intel Xeon), summing to 2.9 min.", "r²SCAN relaxation, 2 runs (16 atoms, 75 k-points): 18 s (4 steps) and 22 s (6 steps) on 4 vCPUs (Intel Xeon).", "r²SCAN single point with band energies (16 atoms, 256 k-points, bands at 108 k-points): 25 s on 16 vCPUs (Intel Xeon).", "Together these used 72 vCPU-minutes."]}}